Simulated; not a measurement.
{"conductor": "Ni (fcc)", "space_group": "Fm-3m (225)", "shape": "a free-standing wire along [110]", "atoms_in_the_bare_cut's_repeat": "Ni7", "nominal_diameter_nm_at_PBEsol's_lattice": 0.61, "series": ["The wires of Ni (fcc) along [110]"], "about": "The ballistic conductance counts the channels that are open along the current, with the atoms at rest. It's the most that this perfect periodic structure could pass, with ideal contacts, and isn't a resistivity: a real line conducts far less once it's longer than a mean free path, and roughness can scatter its surface's states most.", "method": "Plane-wave PAW DFT in VASP, in PBEsol, r²SCAN and RPBE, at 450 eV, with the datasets Ni, about 11 Å of vacuum and no dipole correction. The structure is PBEsol's, and in r²SCAN and RPBE it's scaled evenly to that method's own bulk volume, without being relaxed again. The self-consistent run, which gives the work function, has a Gaussian smearing of 0.06 eV, and k-points that span 60 Å or more. In its fixed potential we took the bands and their slopes at 104 k-points in PBEsol, on a mesh that is 4 times as fine near the Fermi level. Our own script then continued each level linearly across its cell of that mesh, found the chemical potential at 300 K, and averaged the number of open channels over the electrons' energies. The bulk's values are calculated likewise, along the same direction. The nominal diameter and cross-section are those of a cylinder that holds the conductor's atoms at the bulk's mean volume for an atom. The excess energy is at 0 K, over as much of the bulk crystal as its atoms make. 1 fΩ m² is 10⁻¹⁵ Ω m², and one quantum is 77.5 µS.", "structure_found_by": "Of the round cuts of about this diameter through the crystal, we took the one that breaks the fewest bonds for its girth, by a count of bonds and not by DFT. It keeps PBEsol's bulk lattice along its axis, in the shortest repeat. PBEsol relaxed all its atoms, both as cut and from a shaken start with no symmetry. The shaken one ended no lower, to within 4 meV, so PBEsol then relaxed the other. Longer repeats and other packings weren't searched, so it needn't be the lowest form, and a real wire might reconstruct or break up. PBEsol's relaxation has 0.1 eV of smearing, and k-points that span 80 Å or more. With those it also tried a start with parallel moments and one with mixed signs. As in the bulk, it was relaxed with moments, and the lowest state was kept. The other methods start from its moments. Each method's final run also started from larger moments, whose state is taken, with no further relaxation, if it's over 3 meV lower. PBEsol was also searched again with its final run's settings, from parallel and mixed moments, and the lowest settled state is taken if it's over 3 meV lower, in that method alone and with no further relaxation. Another magnetic order may be lower still.", "tests": "Our sums gave free electrons' exact conductance within 1% in one, two and three dimensions, but they can miscount at a node or a small gap, usually upwards, unless the mesh there is very fine. Several metals' bulk conductances are within about 1% of those that a second code, our DFT code, gave by another method, and CoSi's and CuAl2's within 3%. A finer mesh moved most tested bulks' by at most about 1%. In six wires, of Cu, Ru, Mo, NiAl, CoSi and NbAs, a cutoff of 600 eV, 5 Å more vacuum or denser k-points in the self-consistent run moved r²SCAN's conductance by at most 1.3%, its excess energy by 0.2% and its work function by 0.09 eV (2%). Two other settings matter more. ", "lab_check": "The conductance hasn't been checked against measurements. The work functions missed our check, on 24 clean faces of ten elements, in films of 1.5 nm or more, against Derry, Kern and Worth's recommended values (as arXiv:1902.07811 quotes them). On average r²SCAN's were 0.28 eV (5.9%) off, PBEsol's 0.20 eV (4.2%) and RPBE's 0.41 eV (8.7%), mostly too low, where our mark was 5%. Their changes between faces were 38 to 43% off, against a mark of 35%, though about 89% had the right sign.", "results": {"PBEsol": {"ballistic_conductance_along": {"[110]": {"in_quanta_of_2e2_over_h": 8.44, "per_area_of_the_cross_section_per_fOhm_m2": 2.2, "the_bulk's_per_fOhm_m2": 1.9, "over_the_bulk's": 1.16, "quanta_with_the_chemical_potential_shifted_by_eV": {"-0.2": 7.14, "-0.1": 7.63, "+0.1": 8.4, "+0.2": 6.81}, "percent_in_the_up_spin": 30, "conductivity_over_the_bulk's_if_all_states_had_one_lifetime": 1.07}}, "density_of_states_at_the_chemical_potential_per_eV_and_atom_of_the_conductor": 2.74, "the_bulk's_density_of_states": 1.67, "work_function_eV": 4.71, "excess_energy_eV_per_atom": 1.188, "excess_energy_per_nominal_surface_J_m2": 2.82, "moments_in_the_atoms'_spheres_muB": {"least": 0.76, "most": 0.76, "sum": 5.32}}, "r²SCAN": {"lengths_scaled_by": 1.0049, "ballistic_conductance_along": {"[110]": {"in_quanta_of_2e2_over_h": 6.62, "per_area_of_the_cross_section_per_fOhm_m2": 1.71, "the_bulk's_per_fOhm_m2": 1.7, "over_the_bulk's": 1.01, "quanta_with_the_chemical_potential_shifted_by_eV": {"-0.2": 5.94, "-0.1": 6.95, "+0.1": 7.05, "+0.2": 6.38}, "percent_in_the_up_spin": 38, "conductivity_over_the_bulk's_if_all_states_had_one_lifetime": 1.16}}, "density_of_states_at_the_chemical_potential_per_eV_and_atom_of_the_conductor": 1.04, "the_bulk's_density_of_states": 1.2, "work_function_eV": 4.5, "excess_energy_eV_per_atom": 1.112, "excess_energy_per_nominal_surface_J_m2": 2.61, "moments_in_the_atoms'_spheres_muB": {"least": 0.83, "most": 0.9, "sum": 6.13}}, "RPBE": {"lengths_scaled_by": 1.026, "ballistic_conductance_along": {"[110]": {"in_quanta_of_2e2_over_h": 7.91, "per_area_of_the_cross_section_per_fOhm_m2": 1.96, "the_bulk's_per_fOhm_m2": 1.74, "over_the_bulk's": 1.13, "quanta_with_the_chemical_potential_shifted_by_eV": {"-0.2": 7.03, "-0.1": 7.05, "+0.1": 7.91, "+0.2": 6.67}, "percent_in_the_up_spin": 32, "conductivity_over_the_bulk's_if_all_states_had_one_lifetime": 1.14}}, "density_of_states_at_the_chemical_potential_per_eV_and_atom_of_the_conductor": 2.18, "the_bulk's_density_of_states": 1.73, "work_function_eV": 4.42, "excess_energy_eV_per_atom": 0.92, "excess_energy_per_nominal_surface_J_m2": 2.07, "moments_in_the_atoms'_spheres_muB": {"least": 0.78, "most": 0.79, "sum": 5.49}}}, "agreement_on_the_conductance_per_area": {"[110]": {"range_across_methods_as_percent_of_their_mean": 25, "it_is": "within 3% of the bulk's in at least one method"}}, "inside_the_wire": {"about": "In PBEsol. The shares of the conductance along [110] weigh each state by its projections on the atoms' spheres, which favour d orbitals.", "a_bond_joins_atoms_of_the_ideal_cut_within_A": 2.94, "percent_of_the_bulk's_bonds_lost": 36, "mean_change_in_a_bond's_length_percent": -2.0, "widest_distance_across_between_nuclei_A": 4.7, "percent_of_atoms_that_lost_a_bond": 86, "percent_of_the_conductance_on_those": 88}, "structure_in_PBEsol": {"repeat_A": [[2.4478, 0.0, 0.0]], "currents'_directions": {"[110]": [1.0, 0.0, 0.0]}, "atoms_A": [["Ni", 0.0, 3.975, 6.885], ["Ni", 1.224, 6.033, 6.881], ["Ni", 1.224, 1.917, 6.889], ["Ni", 1.224, 4.658, 8.826], ["Ni", 1.224, 3.292, 4.944], ["Ni", 0.0, 2.62, 8.801], ["Ni", 0.0, 5.33, 4.969]], "their_moments_muB": [0.75, 0.75, 0.75, 0.75, 0.75, 0.75, 0.75]}, "run_times": ["PBEsol relaxation of a bulk crystal, in VASP, 2 runs (1 atoms): 11 to 24 s each on 16 vCPUs (AMD EPYC, Intel Xeon).", "PBEsol bands of a bulk crystal, in VASP (1 atoms): 44 s on 16 vCPUs (AMD EPYC).", "r²SCAN relaxation of a bulk crystal, in VASP, 2 runs (1 atoms): 54 to 55 s each on 16 vCPUs (AMD EPYC, Intel Xeon).", "r²SCAN bands of a bulk crystal, in VASP (1 atoms): 229 s on 16 vCPUs (AMD EPYC).", "RPBE relaxation of a bulk crystal, in VASP, 2 runs (1 atoms): 16 to 18 s each on 16 vCPUs (AMD EPYC, Intel Xeon).", "RPBE bands of a bulk crystal, in VASP (1 atoms): 101 s on 16 vCPUs (AMD EPYC).", "PBEsol relaxation of a wire, in VASP, 3 runs (7 atoms): 104 to 167 s each on 16 vCPUs (AMD EPYC, Intel Xeon).", "PBEsol single point of a wire, in VASP, 5 runs (7 atoms): 138 to 398 s each on 16 vCPUs (AMD EPYC, Intel Xeon).", "PBEsol bands of a wire, in VASP (7 atoms): 504 s on 16 vCPUs (AMD EPYC).", "PBEsol single point of a bulk crystal, in VASP (1 atoms): 130 s on 16 vCPUs (AMD EPYC).", "r²SCAN bands of a wire, in VASP (7 atoms): 927 s on 16 vCPUs (Intel Xeon).", "r²SCAN single point of a wire, in VASP (7 atoms): 345 s on 16 vCPUs (Intel Xeon).", "r²SCAN single point of a bulk crystal, in VASP (1 atoms): 308 s on 16 vCPUs (AMD EPYC).", "RPBE bands of a wire, in VASP (7 atoms): 421 s on 16 vCPUs (AMD EPYC).", "RPBE single point of a wire, in VASP (7 atoms): 68 s on 16 vCPUs (AMD EPYC).", "RPBE single point of a bulk crystal, in VASP (1 atoms): 127 s on 16 vCPUs (Intel Xeon)."]}